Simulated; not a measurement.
{"formula": "Dy2ZnS4", "space_group": "Pnma", "property": "relaxed structure and formation energy", "method": {"name": "r²SCAN", "program": "our DFT code", "known_error": "On compounds of trivalent lanthanides with 4f in the core in our tests, it missed measured volumes by 1.5% and five formation enthalpies by 0.1 eV per atom on average. Its competing phases and elements may have used one too. Put on one zero, their energies agreed within 0.13 meV per atom in nine of ten, but about one magnetic run in fifty ended in another state."}, "notes": ["A learned potential took the relaxation's first steps, and DFT finished it. No distortion of lower symmetry was looked for, except any that an order of spins or orbitals brings, so the crystal may be unstable against one.", "The hull is built from a list of measured and predicted phases of these elements, in the same method. Most of those were relaxed by a learned potential and then loosely by DFT, which in a few left the potential's cell as it was.", "A label such as Dy1 counts that element's sites, in the structure's order.", "Dy is calculated as trivalent, with its 4f electrons held in the core, so their moment and levels are left out. Its PAW file is pslibrary's, regenerated with an added f projector that was set by agreement with VASP.", "Holding 4f in the core leaves false steps in formation energy from one lanthanide to the next. The energy above the hull mostly cancels these steps. A frozen 4f shell overstates the lanthanides' contraction. In our r²SCAN tests against measured cells, insulators' volumes were typically 2% too large with Pr or Nd and 1 to 2% too small with Dy to Tm, against 0.5% too large with Y, La or Lu.", "The gap in r²SCAN is usually too narrow, but the 4f levels that are left out, above all Pr's and Tb's, can really lie inside a wide gap, and make the real one narrower still."], "caution": "Some of these results are doubtful; see the notes after them.", "values": {"formation_energy_eV_per_atom": -1.984, "energy_above_hull_meV_per_atom": 19, "band_gap_eV": 2.72, "gap_is_direct": true, "least_direct_gap_eV": 2.72, "density_g_per_cm3": 5.14, "volume_Å3_per_atom": 23.92, "magnetic_order_without_4f_moments": "none", "dimensions_of_bonding": 3, "is_polar": false, "nearest_neighbours_Å": {"Zn–S": 2.28, "Dy–S": 2.71}, "neighbours": {"Dy1": "6 S (4 at 2.72 and 2 at 2.75 Å) [DyS₆ octahedron, angles 84 to 96°]", "Dy2": "6 S at 2.71 to 2.77 Å [DyS₆ octahedron, angles 83 to 99°]", "Zn": "4 S (1 at 2.28, 2 at 2.36 and 1 at 2.38 Å) [ZnS₄ tetrahedron, angles 103 to 117°]", "S1": "1 Zn at 2.38 Å and 3 Dy (1 at 2.71 and 2 at 2.72 Å)", "S2": "1 Zn at 2.28 Å and 3 Dy (2 at 2.72 and 1 at 2.75 Å)", "S3": "1 Zn at 2.36 Å and 3 Dy (1 at 2.75, 1 at 2.76 and 1 at 2.77 Å)"}, "shortest_distances_of_other_pairs_Å": {"Dy–Zn": 3.48, "Dy–Dy": 3.94}, "lowest_mixture_of_other_formulas": [{"formula": "Dy2S3", "space_group": "Ia-3", "share_of_atoms": 0.714, "formation_energy_eV_per_atom": -2.412, "structure_is_by_analogy": true}, {"formula": "ZnS", "space_group": "F-43m", "share_of_atoms": 0.286, "formation_energy_eV_per_atom": -0.982, "structure_is_from": "the Materials Project"}], "energy_above_that_mixture_meV_per_atom": 19}, "measured": ["Measured on ZnDy2S4 (orthorhombic): band gap 3.1 eV."], "structure": {"cell": {"a": 13.49, "b": 7.879, "c": 6.301}, "sites": [["Dy", "4a", 0, 0, 0], ["Dy", "4c", 0.2336, 0.25, 0.4939], ["Zn", "4c", 0.4081, 0.25, 0.911], ["S", "4c", 0.069, 0.25, 0.7419], ["S", "4c", 0.4098, 0.25, 0.2731], ["S", "8d", 0.1681, 0.5154, 0.2454]], "relaxed_in": "r²SCAN", "before_relaxation": {"source": "a calculated one from the Materials Project", "space_group": "Pnma", "cell": {"a": 13.485, "b": 7.872, "c": 6.3}, "sites": [["Dy", "4a", 0, 0, 0], ["Dy", "4c", 0.2336, 0.25, 0.4942], ["Zn", "4c", 0.408, 0.25, 0.9106], ["S", "4c", 0.069, 0.25, 0.7419], ["S", "4c", 0.4098, 0.25, 0.2731], ["S", "8d", 0.1682, 0.5151, 0.245]]}}, "notes_on_the_results": {"notes": ["Through its 6 S, Dy1 shares edges with 4 Dy and 2 Zn, and corners with 4 Dy (Dy–S–Dy 123 to 129°) and 2 Zn. Through its 6 S, Dy2 shares edges with 2 Dy and 1 Zn, and corners with 8 Dy (Dy–S–Dy 123 to 133°) and 4 Zn. Through its 4 S, Zn shares edges with 3 Dy, and corners with 6 Dy.", "The formation energy is relative to hcp Dy (taken without spin, though weak 5d moments would lower that metal by about 20 meV per atom in r²SCAN with 4f frozen), hcp Zn and orthorhombic S₈.", "Learned potentials relaxed some other structures of this formula and put them higher, and DFT didn't calculate them, so one may still be lower. The nearest is in space group Fd-3m, and is estimated to lie about 40 meV per atom higher.", "The relaxed crystal is itself among the listed phases, one from the Materials Project, and the Materials Project or the COD lists a sample in its space group.", "No moments survive from a start with parallel spins.", "The band gap is direct, at Γ."]}, "run_times": {"relaxation_and_ground_state": ["The learned potential PET-OMat, first guess at the structure, which DFT may not use (28 atoms): 7 s on 4 vCPUs (AMD EPYC).", "Our DFT code, r²SCAN single point (28 atoms, 18 k-points, spin-polarised): 38 s on 4 vCPUs (AMD EPYC).", "Our DFT code, r²SCAN single point (28 atoms, 72 k-points): 17 s on 16 vCPUs (AMD EPYC).", "Our DFT code, r²SCAN relaxation (28 atoms, 18 k-points, 5 steps): 9 s on 16 vCPUs (AMD EPYC).", "Our DFT code, r²SCAN single point with band energies (28 atoms, 18 k-points, bands at 36 k-points): 13 s on 16 vCPUs (AMD EPYC).", "Our DFT code, r²SCAN single point with band energies (28 atoms, 18 k-points, bands at 4 k-points): 22 s on 4 vCPUs (AMD EPYC).", "Together these used 15 vCPU-minutes."]}}